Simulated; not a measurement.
{"series": "The ions of Ti(OH)2X2, in the gas", "what_changes": "the ligand X", "about": "These values are gathered from the members' own records, and the series may have further members that aren't given here. A pair of members is compared in the methods that have both. The methods disagree on it if two put it in opposite orders, each by more than any stated margin, and it's otherwise too close to tell if one is within that margin. Signs are counted likewise. A percentage is null where the mean size is within the margin. Agreement between methods doesn't show that they're right.", "quantities": [{"quantity": "the vertical ionisation energy, in eV", "methods_and_checks": ["Single points in PySCF, in a triple-zeta basis with diffuse functions (quadruple zeta for CCSD(T)), on ωB97X-D3(BJ) structures, with a shared spin–orbit shift and, unless the value is vertical, zero-point energy. A member may never have been made. The check that follows covers only the members that are marked as within it. On 24 measured vertical ionisation energies of transition metals' compounds (d⁰ and d¹⁰ halides and oxides, metallocenes and two carbonyls), ωB97M-V is off by a mean of 0.22 eV (2.3%), which passes the limit of 5% that was set beforehand, as do its trends."], "members": [{"member": "TiF2(OH)2 (X = F)", "ωB97M-V": 12.52, "PBE0-D3(BJ)": 12.22, "r²SCAN-D4": 11.9, "B2GP-PLYP-D3(BJ)": 12.52, "CCSD(T)": 12.58}, {"member": "TiCl2(OH)2 (X = Cl)", "ωB97M-V": 11.29, "PBE0-D3(BJ)": 10.97, "r²SCAN-D4": 10.75, "B2GP-PLYP-D3(BJ)": 11.17, "CCSD(T)": 11.29}, {"member": "Ti(NMe2)2(OH)2 (X = NMe2, dimethylamido)", "ωB97M-V": 7.96, "PBE0-D3(BJ)": 7.72, "r²SCAN-D4": 7.5, "B2GP-PLYP-D3(BJ)": 7.92}], "agreement": {"margin": 0.05, "all methods": {"on_each_member's_sign": {"agree": 3, "disagree": 0}, "on_each_pair's_order": {"agree": 3, "disagree": 0}}, "PBE0-D3(BJ) against ωB97M-V": {"on_each_member's_sign": {"agree": 3, "disagree": 0}, "on_each_pair's_order": {"agree": 3, "disagree": 0}, "mean_difference": -0.287, "mean_absolute_difference_as_percent_of_the_mean_size": 2.7, "mean_absolute_difference_in_changes_between_members_as_percent_of_their_mean_size": 1.8}, "r²SCAN-D4 against ωB97M-V": {"on_each_member's_sign": {"agree": 3, "disagree": 0}, "on_each_pair's_order": {"agree": 3, "disagree": 0}, "mean_difference": -0.54, "mean_absolute_difference_as_percent_of_the_mean_size": 5.1, "mean_absolute_difference_in_changes_between_members_as_percent_of_their_mean_size": 3.5}, "B2GP-PLYP-D3(BJ) against ωB97M-V": {"on_each_member's_sign": {"agree": 3, "disagree": 0}, "on_each_pair's_order": {"agree": 3, "disagree": 0}, "mean_difference": -0.0533, "mean_absolute_difference_as_percent_of_the_mean_size": 0.5, "mean_absolute_difference_in_changes_between_members_as_percent_of_their_mean_size": 2.6}, "CCSD(T) against ωB97M-V": {"on_each_member's_sign": {"agree": 2, "disagree": 0}, "on_each_pair's_order": {"agree": 1, "disagree": 0}, "mean_difference": 0.03, "mean_absolute_difference_as_percent_of_the_mean_size": 0.3, "mean_absolute_difference_in_changes_between_members_as_percent_of_their_mean_size": 4.9}}}, {"quantity": "the adiabatic ionisation energy, in eV", "methods_and_checks": ["Single points in PySCF, in a triple-zeta basis with diffuse functions (quadruple zeta for CCSD(T)), on ωB97X-D3(BJ) structures, with a shared spin–orbit shift and, unless the value is vertical, zero-point energy. A member may never have been made. Each ion has the lowest form that any start reached. Other isomers weren't searched for, and may lie lower. The check that follows covers only the members that are marked as within it. On 23 measured adiabatic ionisation energies of transition metals' compounds (small oxides, carbonyls, Cp compounds and three monofluorides), ωB97M-V is off by a mean of 0.22 eV (2.9%), which passes the limit of 5% that was set beforehand, as do its trends."], "members": [{"member": "TiF2(OH)2 (X = F)", "ωB97M-V": 11.42, "PBE0-D3(BJ)": 11.32, "r²SCAN-D4": 11.26, "B2GP-PLYP-D3(BJ)": 11.42, "CCSD(T)": 11.49}, {"member": "TiCl2(OH)2 (X = Cl)", "ωB97M-V": 10.54, "PBE0-D3(BJ)": 10.39, "r²SCAN-D4": 10.38, "B2GP-PLYP-D3(BJ)": 10.52, "CCSD(T)": 10.63}, {"member": "Ti(NMe2)2(OH)2 (X = NMe2, dimethylamido)", "note": "In the reference determinant of B2GP-PLYP-D3(BJ), Ti(NMe2)2(OH)2⁺ is a mixture of spins (⟨S²⟩ is 0.99, against 0.75 for a pure doublet), which makes B2GP-PLYP-D3(BJ) less sure.", "ωB97M-V": 7.02, "PBE0-D3(BJ)": 6.81, "r²SCAN-D4": 6.69, "B2GP-PLYP-D3(BJ)": 7.11}], "agreement": {"margin": 0.05, "all methods": {"on_each_member's_sign": {"agree": 3, "disagree": 0}, "on_each_pair's_order": {"agree": 3, "disagree": 0}}, "PBE0-D3(BJ) against ωB97M-V": {"on_each_member's_sign": {"agree": 3, "disagree": 0}, "on_each_pair's_order": {"agree": 3, "disagree": 0}, "mean_difference": -0.153, "mean_absolute_difference_as_percent_of_the_mean_size": 1.6, "mean_absolute_difference_in_changes_between_members_as_percent_of_their_mean_size": 2.5}, "r²SCAN-D4 against ωB97M-V": {"on_each_member's_sign": {"agree": 3, "disagree": 0}, "on_each_pair's_order": {"agree": 3, "disagree": 0}, "mean_difference": -0.217, "mean_absolute_difference_as_percent_of_the_mean_size": 2.2, "mean_absolute_difference_in_changes_between_members_as_percent_of_their_mean_size": 3.9}, "B2GP-PLYP-D3(BJ) against ωB97M-V": {"on_each_member's_sign": {"agree": 3, "disagree": 0}, "on_each_pair's_order": {"agree": 3, "disagree": 0}, "mean_difference": 0.0233, "mean_absolute_difference_as_percent_of_the_mean_size": 0.4, "mean_absolute_difference_in_changes_between_members_as_percent_of_their_mean_size": 2.5}, "CCSD(T) against ωB97M-V": {"on_each_member's_sign": {"agree": 2, "disagree": 0}, "on_each_pair's_order": {"agree": 1, "disagree": 0}, "mean_difference": 0.08, "mean_absolute_difference_as_percent_of_the_mean_size": 0.7, "mean_absolute_difference_in_changes_between_members_as_percent_of_their_mean_size": 2.3}}}, {"quantity": "the adiabatic electron affinity, in eV", "methods_and_checks": ["Single points in PySCF, in a triple-zeta basis with diffuse functions (quadruple zeta for CCSD(T)), on ωB97X-D3(BJ) structures, with a shared spin–orbit shift and, unless the value is vertical, zero-point energy. A member may never have been made. Each ion has the lowest form that any start reached. Other isomers weren't searched for, and may lie lower. The check that follows covers only the members that are marked as within it. On 36 measured adiabatic electron affinities of transition metals' compounds (mostly oxides and carbonyls, with only two halides), ωB97M-V is off by a mean of 0.20 eV (9.8%), which passes the limit of 12% that was set beforehand, as do its trends."], "members": [{"member": "TiF2(OH)2 (X = F)", "ωB97M-V": 1.05, "PBE0-D3(BJ)": 0.87, "r²SCAN-D4": 0.54, "B2GP-PLYP-D3(BJ)": 0.89, "CCSD(T)": 0.92}, {"member": "TiCl2(OH)2 (X = Cl)", "ωB97M-V": 2.02, "PBE0-D3(BJ)": 1.79, "r²SCAN-D4": 1.44, "B2GP-PLYP-D3(BJ)": 1.71, "CCSD(T)": 1.76}, {"member": "Ti(NMe2)2(OH)2 (X = NMe2, dimethylamido)", "ωB97M-V": 0.48, "PBE0-D3(BJ)": 0.3, "r²SCAN-D4": 0.04, "B2GP-PLYP-D3(BJ)": 0.16}], "agreement": {"margin": 0.05, "all methods": {"on_each_member's_sign": {"agree": 2, "disagree": 0, "too_close_to_tell": 1}, "on_each_pair's_order": {"agree": 3, "disagree": 0}}, "PBE0-D3(BJ) against ωB97M-V": {"on_each_member's_sign": {"agree": 3, "disagree": 0}, "on_each_pair's_order": {"agree": 3, "disagree": 0}, "mean_difference": -0.197, "mean_absolute_difference_as_percent_of_the_mean_size": 16.6, "mean_absolute_difference_in_changes_between_members_as_percent_of_their_mean_size": 3.2}, "r²SCAN-D4 against ωB97M-V": {"on_each_member's_sign": {"agree": 2, "disagree": 0, "too_close_to_tell": 1}, "on_each_pair's_order": {"agree": 3, "disagree": 0}, "mean_difference": -0.51, "mean_absolute_difference_as_percent_of_the_mean_size": 43.1, "mean_absolute_difference_in_changes_between_members_as_percent_of_their_mean_size": 9.1}, "B2GP-PLYP-D3(BJ) against ωB97M-V": {"on_each_member's_sign": {"agree": 3, "disagree": 0}, "on_each_pair's_order": {"agree": 3, "disagree": 0}, "mean_difference": -0.263, "mean_absolute_difference_as_percent_of_the_mean_size": 22.3, "mean_absolute_difference_in_changes_between_members_as_percent_of_their_mean_size": 10.4}, "CCSD(T) against ωB97M-V": {"on_each_member's_sign": {"agree": 2, "disagree": 0}, "on_each_pair's_order": {"agree": 1, "disagree": 0}, "mean_difference": -0.195, "mean_absolute_difference_as_percent_of_the_mean_size": 12.7, "mean_absolute_difference_in_changes_between_members_as_percent_of_their_mean_size": 13.4}}}, {"quantity": "the peak of the total cross section for ionisation by electrons, in Å²", "methods_and_checks": ["The binary-encounter-Bethe (BEB) model, on PySCF's Hartree–Fock orbitals with its threshold moved to DFT's ionisation energy, or on G₀W₀'s levels from ωB97X-D3(BJ). Both have core potentials beyond Ne. On 1 measured peak cross section of a transition metal's compound, BEB on Hartree–Fock's levels is off by 0.30 Å² (2.0%), but that is too few to judge."], "members": [{"member": "TiF2(OH)2 (X = F)", "BEB on Hartree–Fock's levels": 8.18, "BEB on G₀W₀'s levels": 9.65}, {"member": "TiCl2(OH)2 (X = Cl)", "BEB on Hartree–Fock's levels": 12.3, "BEB on G₀W₀'s levels": 14.3}, {"member": "Ti(NMe2)2(OH)2 (X = NMe2, dimethylamido)", "BEB on Hartree–Fock's levels": 22.1, "BEB on G₀W₀'s levels": 25.7}], "agreement": {"BEB on G₀W₀'s levels against BEB on Hartree–Fock's levels": {"on_each_member's_sign": {"agree": 3, "disagree": 0}, "on_each_pair's_order": {"agree": 3, "disagree": 0}, "mean_difference": 2.36, "mean_absolute_difference_as_percent_of_the_mean_size": 16.6, "mean_absolute_difference_in_changes_between_members_as_percent_of_their_mean_size": 15.3}}}, {"quantity": "the mean static electronic polarisability, in Å³", "methods_and_checks": ["ωB97M-V without its VV10 term, in PySCF, with all electrons in x2c-TZVPPall and diffuse functions. The polarisability is the electronic part alone, from the dipole in small static fields. The check that follows covers only the members that are marked as within it. On 16 measured polarisabilities (of hydrides, halides, three metallocenes and OsO4), ωB97M-V is off by a mean of 0.31 Å³ (3.6%), which passes the limit of 6% that was set beforehand, as do its trends."], "members": [{"member": "TiF2(OH)2 (X = F)", "ωB97M-V": 6.41}, {"member": "TiCl2(OH)2 (X = Cl)", "ωB97M-V": 11.0}, {"member": "Ti(NMe2)2(OH)2 (X = NMe2, dimethylamido)", "ωB97M-V": 17.8}]}]}